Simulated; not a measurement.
{"material": "amorphous B₀.₅Si₀.₅O₀.₇N₀.₇ on GaN", "family": "amorphous insulators on GaN and silicon carbide", "design": {"channel": "GaN", "host": "Si", "guest": "B", "share": 0.5, "nitrogen": 0.5}, "what": "one periodic stack of amorphous B₀.₅Si₀.₅O₀.₇N₀.₇ and GaN(0001), with two interfaces", "formula": "Ga120B30H18N166O45Si30", "method": "Quenched from the melt with the learned potential PET-MAD, and partly relaxed in r²SCAN with the channel's inner planes held. The barriers use this stack's line-up, HSE06 edges for the channel, and dielectric-dependent PBE0 edges for the vibrating glass. The channel is two mirrored halves, whose backs are capped with hydrogen and face each other across a gap.", "check_against_measurements": {"summary": "Barriers for holes were compared with 18 photoemission values from three groups, mostly of simple oxides on GaN. A change of insulator within one group's values was 0.63 eV off, against 1.03 eV for predicting no change, but among the metal oxides alone it was hardly better than predicting no change. Barriers for electrons failed the same check (1.6 eV off, no better than no change), and oxynitrides, the interface's own dipole and the other properties are unchecked.", "properties": {"barrier for holes": {"bar": "missed, with an error in a change of 0.63 eV, where 0.5 was allowed and predicting no change gives 1.03", "least_change_taken_as_resolved": "0.65 eV"}}, "failed": {"barrier for electrons": "an error in a change of 1.63 eV, against a bar of 0.50 and 1.60 for predicting no change"}}, "known_limit": "Against 12 measured cases on GaN and SiC, ten of this method's conduction edges were within about 0.8 eV, as often high as low. MgO's was about 3 eV too low, and that of an oxide of Al and Ti 1.5 eV too high. So a change in the barrier for electrons between insulators was no better than predicting none.", "caveats": ["By our own rule, a cell is partly crystallised if its cations' strongest Bragg peak is over half a perfect crystal's. Glassy ones have 0.15 to 0.4 of it, and some lie between.", "The hybrid's gaps of these glasses can miss those of real films by about 2 eV either way. Silica's is 9.9 eV against a measured 8.9 (Afanas'ev and Stesmans, 2000), and MgO's barriers on GaN are 2.3 eV for holes and 0.1 for electrons, against a measured 1.2 and 2.8 (Supardan and colleagues, 2019)."], "against_photoemission": "This very pair wasn't compared. In the check's SiO₂ on GaN, the barrier for holes is within 0.1 eV of the median of 2 series of measurements (whose values span 1.2 eV). In the check's Si₃N₄ on GaN, the barrier for holes is 0.53 eV above one group's measured value. Nitrogen moves the valence edge, and this design may miss by another amount.", "quench_ps": 13.8, "partly_crystallised": false, "strongest_bragg_peak_of_the_cations": 0.123, "barriers_ev": {"electrons": null, "holes": null}, "r2scan_gap_at_one_k_point_ev": 0.123, "largest_force_left_ev_angstrom": 0.178, "structure_from_learned_potential": {"lattice_angstrom": [[9.567, 5.524, 0.0], [-9.567, 5.524, 0.0], [0.0, 0.0, 46.847]], "sites_fractional": [["Ga", 0.9983, 0.5012, 0.5976], ["Ga", 0.1613, 0.8269, 0.5982], ["Ga", 0.9884, 0.9816, 0.5992], ["Ga", 0.1627, 0.3279, 0.5943], ["Ga", 0.3293, 0.6639, 0.5971], ["Ga", 0.3317, 0.1647, 0.5989], ["Ga", 0.4998, 0.5028, 0.5976], ["Ga", 0.66, 0.8268, 0.5998], ["Ga", 0.4899, 0.9832, 0.5988], ["Ga", 0.6529, 0.3277, 0.6025], ["Ga", 0.8249, 0.6598, 0.5952], ["Ga", 0.8237, 0.1547, 0.5984], ["N", 0.1652, 0.6645, 0.5837], ["N", 0.3284, 0.9987, 0.5859], ["N", 0.1588, 0.1563, 0.5885], ["N", 0.3276, 0.4919, 0.5848], ["N", 0.4988, 0.8272, 0.5822], ["N", 0.4926, 0.33, 0.5853], ["N", 0.6642, 0.6675, 0.5832], ["N", 0.8299, 0.9956, 0.5858], ["N", 0.6601, 0.1621, 0.5885], ["N", 0.8234, 0.4889, 0.5861], ["N", 0.9944, 0.8245, 0.5829], ["N", 0.9924, 0.3248, 0.5871], ["Ga", 0.1676, 0.6676, 0.5427], ["Ga", 0.3328, 0.9993, 0.5436], ["Ga", 0.1659, 0.1638, 0.5433], ["Ga", 0.3343, 0.5007, 0.5426], ["Ga", 0.5007, 0.833, 0.5424], ["Ga", 0.4997, 0.3331, 0.5434], ["Ga", 0.6667, 0.6682, 0.5424], ["Ga", 0.832, 0.9983, 0.5436], ["Ga", 0.665, 0.1662, 0.5444], ["Ga", 0.8313, 0.498, 0.5436], ["Ga", 0.9997, 0.8322, 0.5423], ["Ga", 0.9981, 0.3324, 0.543], ["N", 0.0, 0.5, 0.5298], ["N", 0.1667, 0.8333, 0.5298], ["N", 0.0, 0.0, 0.5298], ["N", 0.1667, 0.3333, 0.5298], ["N", 0.3333, 0.6667, 0.5298], ["N", 0.3333, 0.1667, 0.5298], ["N", 0.5, 0.5, 0.5298], ["N", 0.6667, 0.8333, 0.5298], ["N", 0.5, 0.0, 0.5298], ["N", 0.6667, 0.3333, 0.5298], ["N", 0.8333, 0.6667, 0.5298], ["N", 0.8333, 0.1667, 0.5298], ["Ga", 0.0, 0.5, 0.488], ["Ga", 0.1667, 0.8333, 0.488], ["Ga", 0.0, 0.0, 0.488], ["Ga", 0.1667, 0.3333, 0.488], ["Ga", 0.3333, 0.6667, 0.488], ["Ga", 0.3333, 0.1667, 0.488], ["Ga", 0.5, 0.5, 0.488], ["Ga", 0.6667, 0.8333, 0.488], ["Ga", 0.5, 0.0, 0.488], ["Ga", 0.6667, 0.3333, 0.488], ["Ga", 0.8333, 0.6667, 0.488], ["Ga", 0.8333, 0.1667, 0.488], ["N", 0.1667, 0.6667, 0.4744], ["N", 0.3333, 1.0, 0.4744], ["N", 0.1667, 0.1667, 0.4744], ["N", 0.3333, 0.5, 0.4744], ["N", 0.5, 0.8333, 0.4744], ["N", 0.5, 0.3333, 0.4744], ["N", 0.6667, 0.6667, 0.4744], ["N", 0.8333, 1.0, 0.4744], ["N", 0.6667, 0.1667, 0.4744], ["N", 0.8333, 0.5, 0.4744], ["N", 0.0, 0.8333, 0.4744], ["N", 1.0, 0.3333, 0.4744], ["Ga", 0.1667, 0.6667, 0.4326], ["Ga", 0.3333, 1.0, 0.4326], ["Ga", 0.1667, 0.1667, 0.4326], ["Ga", 0.3333, 0.5, 0.4326], ["Ga", 0.5, 0.8333, 0.4326], ["Ga", 0.5, 0.3333, 0.4326], ["Ga", 0.6667, 0.6667, 0.4326], ["Ga", 0.8333, 1.0, 0.4326], ["Ga", 0.6667, 0.1667, 0.4326], ["Ga", 0.8333, 0.5, 0.4326], ["Ga", 0.0, 0.8333, 0.4326], ["Ga", 1.0, 0.3333, 0.4326], ["N", 0.0, 0.5, 0.4189], ["N", 0.1667, 0.8333, 0.4189], ["N", 0.0, 0.0, 0.4189], ["N", 0.1667, 0.3333, 0.4189], ["N", 0.3333, 0.6667, 0.4189], ["N", 0.3333, 0.1667, 0.4189], ["N", 0.5, 0.5, 0.4189], ["N", 0.6667, 0.8333, 0.4189], ["N", 0.5, 0.0, 0.4189], ["N", 0.6667, 0.3333, 0.4189], ["N", 0.8333, 0.6667, 0.4189], ["N", 0.8333, 0.1667, 0.4189], ["Ga", 0.0, 0.5, 0.3772], ["Ga", 0.1667, 0.8333, 0.3772], ["Ga", 0.0, 0.0, 0.3772], ["Ga", 0.1667, 0.3333, 0.3772], ["Ga", 0.3333, 0.6667, 0.3772], ["Ga", 0.3333, 0.1667, 0.3772], ["Ga", 0.5, 0.5, 0.3772], ["Ga", 0.6667, 0.8333, 0.3772], ["Ga", 0.5, 0.0, 0.3772], ["Ga", 0.6667, 0.3333, 0.3772], ["Ga", 0.8333, 0.6667, 0.3772], ["Ga", 0.8333, 0.1667, 0.3772], ["N", 0.1667, 0.6667, 0.3635], ["N", 0.3333, 1.0, 0.3635], ["N", 0.1667, 0.1667, 0.3635], ["N", 0.3333, 0.5, 0.3635], ["N", 0.5, 0.8333, 0.3635], ["N", 0.5, 0.3333, 0.3635], ["N", 0.6667, 0.6667, 0.3635], ["N", 0.8333, 1.0, 0.3635], ["N", 0.6667, 0.1667, 0.3635], ["N", 0.8333, 0.5, 0.3635], ["N", 0.0, 0.8333, 0.3635], ["N", 1.0, 0.3333, 0.3635], ["H", 0.3333, 1.0, 0.3417], ["H", 0.1667, 0.1667, 0.3417], ["H", 0.3333, 0.5, 0.3417], ["H", 0.5, 0.8333, 0.3417], ["H", 0.6667, 0.6667, 0.3417], ["H", 0.6667, 0.1667, 0.3417], ["H", 0.8333, 0.5, 0.3417], ["H", 0.0, 0.8333, 0.3417], ["H", 1.0, 0.3333, 0.3417], ["Ga", 0.0054, 0.5085, 0.9962], ["Ga", 0.1669, 0.8375, 0.9996], ["Ga", 0.007, 0.0015, 0.0004], ["Ga", 0.1736, 0.3299, 0.9962], ["Ga", 0.3359, 0.6666, 0.0067], ["Ga", 0.3413, 0.1667, 0.0012], ["Ga", 0.5019, 0.5015, 0.999], ["Ga", 0.6734, 0.8367, 0.0074], ["Ga", 0.5013, 0.007, 0.0012], ["Ga", 0.6711, 0.3282, 0.0017], ["Ga", 0.8304, 0.6561, 0.0008], ["Ga", 0.8391, 0.168, 0.0023], ["N", 0.1708, 0.6708, 0.0127], ["N", 0.3318, 0.9957, 0.0153], ["N", 0.1732, 0.1698, 0.0146], ["N", 0.3342, 0.4989, 0.0134], ["N", 0.5039, 0.8364, 0.0128], ["N", 0.5083, 0.3383, 0.0132], ["N", 0.6698, 0.6673, 0.014], ["N", 0.8404, 0.0011, 0.0151], ["N", 0.6715, 0.1665, 0.0161], ["N", 0.8358, 0.4957, 0.0143], ["N", 0.9949, 0.8259, 0.0132], ["N", 0.0096, 0.3408, 0.0105], ["Ga", 0.1647, 0.667, 0.0557], ["Ga", 0.3324, 0.9995, 0.0561], ["Ga", 0.1678, 0.1678, 0.0555], ["Ga", 0.3326, 0.497, 0.0558], ["Ga", 0.5003, 0.8353, 0.057], ["Ga", 0.501, 0.3335, 0.0554], ["Ga", 0.6671, 0.6647, 0.0564], ["Ga", 0.8364, 0.002, 0.0569], ["Ga", 0.6674, 0.1673, 0.0567], ["Ga", 0.8338, 0.499, 0.0557], ["Ga", 0.9993, 0.8327, 0.0553], ["Ga", 0.003, 0.3359, 0.0541], ["N", 0.0, 0.5, 0.0691], ["N", 0.1667, 0.8333, 0.0691], ["N", 0.0, 0.0, 0.0691], ["N", 0.1667, 0.3333, 0.0691], ["N", 0.3333, 0.6667, 0.0691], ["N", 0.3333, 0.1667, 0.0691], ["N", 0.5, 0.5, 0.0691], ["N", 0.6667, 0.8333, 0.0691], ["N", 0.5, 0.0, 0.0691], ["N", 0.6667, 0.3333, 0.0691], ["N", 0.8333, 0.6667, 0.0691], ["N", 0.8333, 0.1667, 0.0691], ["Ga", 0.0, 0.5, 0.1109], ["Ga", 0.1667, 0.8333, 0.1109], ["Ga", 0.0, 0.0, 0.1109], ["Ga", 0.1667, 0.3333, 0.1109], ["Ga", 0.3333, 0.6667, 0.1109], ["Ga", 0.3333, 0.1667, 0.1109], ["Ga", 0.5, 0.5, 0.1109], ["Ga", 0.6667, 0.8333, 0.1109], ["Ga", 0.5, 0.0, 0.1109], ["Ga", 0.6667, 0.3333, 0.1109], ["Ga", 0.8333, 0.6667, 0.1109], ["Ga", 0.8333, 0.1667, 0.1109], ["N", 0.1667, 0.6667, 0.1245], ["N", 0.3333, 1.0, 0.1245], ["N", 0.1667, 0.1667, 0.1245], ["N", 0.3333, 0.5, 0.1245], ["N", 0.5, 0.8333, 0.1245], ["N", 0.5, 0.3333, 0.1245], ["N", 0.6667, 0.6667, 0.1245], ["N", 0.8333, 1.0, 0.1245], ["N", 0.6667, 0.1667, 0.1245], ["N", 0.8333, 0.5, 0.1245], ["N", 0.0, 0.8333, 0.1245], ["N", 1.0, 0.3333, 0.1245], ["Ga", 0.1667, 0.6667, 0.1663], ["Ga", 0.3333, 1.0, 0.1663], ["Ga", 0.1667, 0.1667, 0.1663], ["Ga", 0.3333, 0.5, 0.1663], ["Ga", 0.5, 0.8333, 0.1663], ["Ga", 0.5, 0.3333, 0.1663], ["Ga", 0.6667, 0.6667, 0.1663], ["Ga", 0.8333, 1.0, 0.1663], ["Ga", 0.6667, 0.1667, 0.1663], ["Ga", 0.8333, 0.5, 0.1663], ["Ga", 0.0, 0.8333, 0.1663], ["Ga", 1.0, 0.3333, 0.1663], ["N", 0.0, 0.5, 0.18], ["N", 0.1667, 0.8333, 0.18], ["N", 0.0, 0.0, 0.18], ["N", 0.1667, 0.3333, 0.18], ["N", 0.3333, 0.6667, 0.18], ["N", 0.3333, 0.1667, 0.18], ["N", 0.5, 0.5, 0.18], ["N", 0.6667, 0.8333, 0.18], ["N", 0.5, 0.0, 0.18], ["N", 0.6667, 0.3333, 0.18], ["N", 0.8333, 0.6667, 0.18], ["N", 0.8333, 0.1667, 0.18], ["Ga", 0.0, 0.5, 0.2218], ["Ga", 0.1667, 0.8333, 0.2218], ["Ga", 0.0, 0.0, 0.2218], ["Ga", 0.1667, 0.3333, 0.2218], ["Ga", 0.3333, 0.6667, 0.2218], ["Ga", 0.3333, 0.1667, 0.2218], ["Ga", 0.5, 0.5, 0.2218], ["Ga", 0.6667, 0.8333, 0.2218], ["Ga", 0.5, 0.0, 0.2218], ["Ga", 0.6667, 0.3333, 0.2218], ["Ga", 0.8333, 0.6667, 0.2218], ["Ga", 0.8333, 0.1667, 0.2218], ["N", 0.1667, 0.6667, 0.2354], ["N", 0.3333, 1.0, 0.2354], ["N", 0.1667, 0.1667, 0.2354], ["N", 0.3333, 0.5, 0.2354], ["N", 0.5, 0.8333, 0.2354], ["N", 0.5, 0.3333, 0.2354], ["N", 0.6667, 0.6667, 0.2354], ["N", 0.8333, 1.0, 0.2354], ["N", 0.6667, 0.1667, 0.2354], ["N", 0.8333, 0.5, 0.2354], ["N", 0.0, 0.8333, 0.2354], ["N", 1.0, 0.3333, 0.2354], ["H", 0.3333, 1.0, 0.2572], ["H", 0.1667, 0.1667, 0.2572], ["H", 0.3333, 0.5, 0.2572], ["H", 0.5, 0.8333, 0.2572], ["H", 0.6667, 0.6667, 0.2572], ["H", 0.6667, 0.1667, 0.2572], ["H", 0.8333, 0.5, 0.2572], ["H", 0.0, 0.8333, 0.2572], ["H", 1.0, 0.3333, 0.2572], ["N", 0.9186, 0.5117, 0.779], ["O", 0.1442, 0.8389, 0.9598], ["O", 0.5171, 0.4826, 0.8382], ["O", 0.9607, 0.527, 0.8653], ["Si", 0.1588, 0.4553, 0.8044], ["Si", 0.8218, 0.4825, 0.9458], ["Si", 0.5054, 0.0, 0.8997], ["N", 0.5818, 0.0858, 0.799], ["O", 0.3747, 0.8624, 0.7463], ["B", 0.3817, 0.1674, 0.72], ["O", 0.9288, 0.9027, 0.635], ["N", 0.2243, 0.3202, 0.9565], ["N", 0.2043, 0.5773, 0.7714], ["Si", 0.8287, 0.6601, 0.9029], ["O", 0.5964, 0.3175, 0.6399], ["O", 0.5893, 0.1151, 0.6672], ["B", 0.138, 0.0, 0.7344], ["N", 0.1736, 0.0571, 0.9179], ["Si", 0.6051, 0.5403, 0.8085], ["N", 0.7126, 0.9562, 0.7889], ["Si", 0.9668, 0.7894, 0.6488], ["N", 0.4469, 0.8225, 0.9006], ["O", 0.2212, 0.6168, 0.8756], ["Si", 0.8641, 0.412, 0.8871], ["N", 0.0554, 0.0016, 0.861], ["Si", 0.0496, 0.8607, 0.7833], ["O", 0.4175, 0.4343, 0.9103], ["Si", 0.9985, 0.826, 0.8497], ["Si", 0.2733, 0.1508, 0.6746], ["B", 0.6609, 0.1367, 0.8552], ["Si", 0.7487, 0.1629, 0.6718], ["O", 0.1007, 0.0481, 0.6716], ["B", 0.1159, 0.2717, 0.7169], ["N", 0.7168, 0.0672, 0.8367], ["O", 0.0121, 0.9625, 0.7227], ["B", 0.7713, 0.0148, 0.7616], ["B", 0.6334, 0.5806, 0.9457], ["O", 0.3012, 0.0877, 0.8737], ["N", 0.3418, 0.3052, 0.6527], ["O", 0.1028, 0.801, 0.635], ["N", 0.9807, 0.171, 0.706], ["O", 0.7276, 0.9181, 0.7394], ["N", 0.8048, 0.4914, 0.9099], ["O", 0.1399, 0.782, 0.7845], ["O", 0.4985, 0.4392, 0.7836], ["B", 0.8333, 0.6945, 0.7395], ["N", 0.4387, 0.9001, 0.6349], ["N", 0.1212, 0.571, 0.821], ["N", 0.6396, 0.514, 0.6783], ["Si", 0.5145, 0.3469, 0.6653], ["N", 0.949, 0.8353, 0.8139], ["Si", 0.698, 0.8213, 0.7117], ["O", 0.7377, 0.564, 0.9618], ["Si", 0.3526, 0.465, 0.9393], ["N", 0.1103, 0.3536, 0.7414], ["O", 0.9674, 0.7446, 0.6819], ["O", 0.8582, 0.7253, 0.8707], ["Si", 0.679, 0.1424, 0.9498], ["O", 0.5509, 0.4559, 0.726], ["B", 0.4126, 0.6274, 0.705], ["Si", 0.2937, 0.8852, 0.7186], ["O", 0.5648, 0.5415, 0.634], ["Si", 0.2032, 0.1577, 0.9486], ["B", 0.8411, 0.4956, 0.7526], ["B", 0.4135, 0.0828, 0.9479], ["N", 0.679, 0.7143, 0.8], ["N", 0.5057, 0.5441, 0.9602], ["B", 0.6456, 0.553, 0.7074], ["N", 0.127, 0.7933, 0.851], ["B", 0.6747, 0.039, 0.8081], ["Si", 0.0864, 0.6183, 0.7891], ["N", 0.3329, 0.6, 0.7307], ["N", 0.6538, 0.867, 0.8697], ["Si", 0.3672, 0.7184, 0.7578], ["B", 0.534, 0.7795, 0.8841], ["B", 0.0685, 0.7031, 0.9413], ["N", 0.0396, 0.3006, 0.7937], ["Si", 0.9763, 0.0249, 0.6934], ["O", 0.7257, 0.3201, 0.9593], ["O", 0.1298, 0.383, 0.6601], ["O", 0.0385, 0.5326, 0.6347], ["B", 0.9739, 0.0504, 0.8702], ["B", 0.5267, 0.5654, 0.9014], ["Si", 0.269, 0.3838, 0.6739], ["B", 0.8627, 0.157, 0.7218], ["N", 0.9841, 0.5697, 0.9596], ["O", 0.4862, 0.6347, 0.8839], ["B", 0.0025, 0.2695, 0.7651], ["Si", 0.3495, 0.3927, 0.8374], ["N", 0.1627, 0.0152, 0.7653], ["Si", 0.001, 0.6493, 0.7034], ["B", 0.4745, 0.0977, 0.7988], ["Si", 0.5397, 0.3785, 0.7555], ["B", 0.6769, 0.579, 0.65], ["N", 0.663, 0.6242, 0.9163], ["O", 0.5293, 0.0561, 0.8665], ["O", 0.7334, 0.5062, 0.8128], ["N", 0.8762, 0.5906, 0.7294], ["N", 0.8806, 0.0865, 0.8775], ["B", 0.3085, 0.1134, 0.7708], ["Si", 0.1163, 0.6397, 0.8537], ["B", 0.747, 0.9333, 0.6561], ["N", 0.7006, 0.4031, 0.7638], ["Si", 0.4278, 0.9955, 0.6611], ["O", 0.1691, 0.7085, 0.9223], ["Si", 0.0191, 0.4414, 0.6618], ["O", 0.8004, 0.0792, 0.6491], ["Si", 0.2819, 0.6784, 0.9073], ["N", 0.8876, 0.7717, 0.7663], ["N", 0.632, 0.8309, 0.6404], ["B", 0.7444, 0.9895, 0.8584], ["N", 0.8038, 0.913, 0.6834], ["N", 0.5151, 0.0574, 0.9631], ["N", 0.2587, 0.0218, 0.7172], ["N", 0.9639, 0.7531, 0.9263], ["O", 0.362, 0.1098, 0.7978], ["N", 0.7305, 0.692, 0.7211], ["O", 0.3779, 0.8993, 0.69], ["O", 0.3047, 0.483, 0.8187], ["N", 0.6739, 0.0941, 0.9156], ["Si", 0.8216, 0.1832, 0.895], ["B", 0.2911, 0.0634, 0.9022], ["Si", 0.0651, 0.9146, 0.9393], ["N", 0.2422, 0.2439, 0.8488], ["O", 0.4876, 0.7418, 0.7802], ["O", 0.8559, 0.3191, 0.662], ["O", 0.5361, 0.7537, 0.7033], ["O", 0.2987, 0.5732, 0.9305], ["N", 0.2335, 0.2806, 0.7028], ["B", 0.206, 0.496, 0.7451], ["N", 0.4069, 0.2103, 0.7498], ["O", 0.0301, 0.5309, 0.6904], ["B", 0.207, 0.1158, 0.8604], ["O", 0.3872, 0.6609, 0.6333], ["N", 0.3972, 0.0485, 0.9174], ["B", 0.485, 0.7962, 0.6387], ["N", 0.3454, 0.1493, 0.9617], ["O", 0.1426, 0.7485, 0.7209], ["B", 0.7792, 0.4634, 0.79], ["O", 0.7509, 0.1409, 0.7064], ["N", 0.7629, 0.259, 0.8697], ["O", 0.7988, 0.1252, 0.9651], ["O", 0.3226, 0.0559, 0.6525], ["B", 0.8305, 0.7742, 0.7945], ["O", 0.8128, 0.6455, 0.6378], ["N", 0.4405, 0.2256, 0.6932], ["O", 0.378, 0.5446, 0.6821], ["N", 0.8681, 0.1573, 0.753], ["N", 0.0422, 0.0227, 0.9619], ["B", 0.6243, 0.8027, 0.7897], ["O", 0.931, 0.3357, 0.9088]]}, "structure_after_r2scan": {"lattice_angstrom": [[9.567, 5.524, 0.0], [-9.567, 5.524, 0.0], [0.0, 0.0, 46.847]], "sites_fractional": [["Ga", 0.0017, 0.5037, 0.5975], ["Ga", 0.1668, 0.8298, 0.5983], ["Ga", 0.9957, 0.9886, 0.599], ["Ga", 0.1698, 0.329, 0.5955], ["Ga", 0.3357, 0.6677, 0.5967], ["Ga", 0.3406, 0.1556, 0.6033], ["Ga", 0.504, 0.5038, 0.5989], ["Ga", 0.6663, 0.8304, 0.5998], ["Ga", 0.4929, 0.9846, 0.598], ["Ga", 0.6575, 0.3329, 0.6031], ["Ga", 0.8295, 0.6632, 0.5958], ["Ga", 0.8274, 0.1564, 0.6015], ["N", 0.1697, 0.6664, 0.5836], ["N", 0.3317, 0.9952, 0.5841], ["N", 0.1692, 0.1591, 0.5888], ["N", 0.3327, 0.4946, 0.585], ["N", 0.5049, 0.8298, 0.5818], ["N", 0.4938, 0.3292, 0.5864], ["N", 0.6687, 0.6698, 0.583], ["N", 0.8349, 0.0, 0.5858], ["N", 0.6652, 0.1661, 0.5888], ["N", 0.8271, 0.4924, 0.5859], ["N", 0.998, 0.8273, 0.5833], ["N", 0.9978, 0.3272, 0.588], ["Ga", 0.1682, 0.6683, 0.5429], ["Ga", 0.3331, 0.9995, 0.5435], ["Ga", 0.168, 0.164, 0.5444], ["Ga", 0.3349, 0.5007, 0.5431], ["Ga", 0.5013, 0.8335, 0.5423], ["Ga", 0.4989, 0.3322, 0.5447], ["Ga", 0.6669, 0.6683, 0.5427], ["Ga", 0.8325, 0.9993, 0.5441], ["Ga", 0.6662, 0.1671, 0.5452], ["Ga", 0.8311, 0.4983, 0.5439], ["Ga", 0.9999, 0.8323, 0.5428], ["Ga", 0.9985, 0.3319, 0.5439], ["N", 0.0, 0.5, 0.5298], ["N", 0.1667, 0.8333, 0.5298], ["N", 0.0, 0.0, 0.5298], ["N", 0.1667, 0.3333, 0.5298], ["N", 0.3333, 0.6667, 0.5298], ["N", 0.3333, 0.1667, 0.5298], ["N", 0.5, 0.5, 0.5298], ["N", 0.6667, 0.8333, 0.5298], ["N", 0.5, 0.0, 0.5298], ["N", 0.6667, 0.3333, 0.5298], ["N", 0.8333, 0.6667, 0.5298], ["N", 0.8333, 0.1667, 0.5298], ["Ga", 0.0, 0.5, 0.488], ["Ga", 0.1667, 0.8333, 0.488], ["Ga", 0.0, 0.0, 0.488], ["Ga", 0.1667, 0.3333, 0.488], ["Ga", 0.3333, 0.6667, 0.488], ["Ga", 0.3333, 0.1667, 0.488], ["Ga", 0.5, 0.5, 0.488], ["Ga", 0.6667, 0.8333, 0.488], ["Ga", 0.5, 0.0, 0.488], ["Ga", 0.6667, 0.3333, 0.488], ["Ga", 0.8333, 0.6667, 0.488], ["Ga", 0.8333, 0.1667, 0.488], ["N", 0.1667, 0.6667, 0.4744], ["N", 0.3333, 1.0, 0.4744], ["N", 0.1667, 0.1667, 0.4744], ["N", 0.3333, 0.5, 0.4744], ["N", 0.5, 0.8333, 0.4744], ["N", 0.5, 0.3333, 0.4744], ["N", 0.6667, 0.6667, 0.4744], ["N", 0.8333, 1.0, 0.4744], ["N", 0.6667, 0.1667, 0.4744], ["N", 0.8333, 0.5, 0.4744], ["N", 0.0, 0.8333, 0.4744], ["N", 1.0, 0.3333, 0.4744], ["Ga", 0.1667, 0.6667, 0.4326], ["Ga", 0.3333, 1.0, 0.4326], ["Ga", 0.1667, 0.1667, 0.4326], ["Ga", 0.3333, 0.5, 0.4326], ["Ga", 0.5, 0.8333, 0.4326], ["Ga", 0.5, 0.3333, 0.4326], ["Ga", 0.6667, 0.6667, 0.4326], ["Ga", 0.8333, 1.0, 0.4326], ["Ga", 0.6667, 0.1667, 0.4326], ["Ga", 0.8333, 0.5, 0.4326], ["Ga", 0.0, 0.8333, 0.4326], ["Ga", 1.0, 0.3333, 0.4326], ["N", 0.0, 0.5, 0.4189], ["N", 0.1667, 0.8333, 0.4189], ["N", 0.0, 0.0, 0.4189], ["N", 0.1667, 0.3333, 0.4189], ["N", 0.3333, 0.6667, 0.4189], ["N", 0.3333, 0.1667, 0.4189], ["N", 0.5, 0.5, 0.4189], ["N", 0.6667, 0.8333, 0.4189], ["N", 0.5, 0.0, 0.4189], ["N", 0.6667, 0.3333, 0.4189], ["N", 0.8333, 0.6667, 0.4189], ["N", 0.8333, 0.1667, 0.4189], ["Ga", 0.0, 0.5, 0.3772], ["Ga", 0.1667, 0.8333, 0.3772], ["Ga", 0.0, 0.0, 0.3772], ["Ga", 0.1667, 0.3333, 0.3772], ["Ga", 0.3333, 0.6667, 0.3772], ["Ga", 0.3333, 0.1667, 0.3772], ["Ga", 0.5, 0.5, 0.3772], ["Ga", 0.6667, 0.8333, 0.3772], ["Ga", 0.5, 0.0, 0.3772], ["Ga", 0.6667, 0.3333, 0.3772], ["Ga", 0.8333, 0.6667, 0.3772], ["Ga", 0.8333, 0.1667, 0.3772], ["N", 0.1667, 0.6667, 0.3635], ["N", 0.3333, 1.0, 0.3635], ["N", 0.1667, 0.1667, 0.3635], ["N", 0.3333, 0.5, 0.3635], ["N", 0.5, 0.8333, 0.3635], ["N", 0.5, 0.3333, 0.3635], ["N", 0.6667, 0.6667, 0.3635], ["N", 0.8333, 1.0, 0.3635], ["N", 0.6667, 0.1667, 0.3635], ["N", 0.8333, 0.5, 0.3635], ["N", 0.0, 0.8333, 0.3635], ["N", 1.0, 0.3333, 0.3635], ["H", 0.3333, 1.0, 0.3417], ["H", 0.1667, 0.1667, 0.3417], ["H", 0.3333, 0.5, 0.3417], ["H", 0.5, 0.8333, 0.3417], ["H", 0.6667, 0.6667, 0.3417], ["H", 0.6667, 0.1667, 0.3417], ["H", 0.8333, 0.5, 0.3417], ["H", 0.0, 0.8333, 0.3417], ["H", 1.0, 0.3333, 0.3417], ["Ga", 0.0003, 0.5107, 0.9955], ["Ga", 0.1636, 0.84, 0.9993], ["Ga", 0.0044, 0.0044, 0.0003], ["Ga", 0.1705, 0.3327, 0.9964], ["Ga", 0.3342, 0.6679, 0.0051], ["Ga", 0.3378, 0.1694, 0.0007], ["Ga", 0.4993, 0.5038, 0.9987], ["Ga", 0.6704, 0.837, 0.0059], ["Ga", 0.4979, 0.0101, 0.0002], ["Ga", 0.668, 0.3304, 0.0007], ["Ga", 0.8293, 0.6575, 0.9994], ["Ga", 0.8346, 0.1692, 0.0014], ["N", 0.1686, 0.6725, 0.0122], ["N", 0.3289, 0.9981, 0.0151], ["N", 0.1708, 0.1724, 0.0148], ["N", 0.3317, 0.5008, 0.0138], ["N", 0.5017, 0.8388, 0.0125], ["N", 0.506, 0.3405, 0.0132], ["N", 0.6687, 0.6691, 0.0139], ["N", 0.8366, 0.0028, 0.0147], ["N", 0.6682, 0.1687, 0.0158], ["N", 0.8322, 0.4968, 0.0142], ["N", 0.9924, 0.8284, 0.0133], ["N", 0.0055, 0.342, 0.0105], ["Ga", 0.1645, 0.6671, 0.0551], ["Ga", 0.3321, 0.9998, 0.0558], ["Ga", 0.1677, 0.1682, 0.0553], ["Ga", 0.3323, 0.4976, 0.0556], ["Ga", 0.5, 0.8354, 0.0562], ["Ga", 0.5011, 0.334, 0.055], ["Ga", 0.6674, 0.6653, 0.0558], ["Ga", 0.8358, 0.002, 0.0563], ["Ga", 0.6671, 0.1678, 0.0562], ["Ga", 0.833, 0.499, 0.0553], ["Ga", 0.9984, 0.8325, 0.055], ["Ga", 0.0023, 0.336, 0.0536], ["N", 0.0, 0.5, 0.0691], ["N", 0.1667, 0.8333, 0.0691], ["N", 0.0, 0.0, 0.0691], ["N", 0.1667, 0.3333, 0.0691], ["N", 0.3333, 0.6667, 0.0691], ["N", 0.3333, 0.1667, 0.0691], ["N", 0.5, 0.5, 0.0691], ["N", 0.6667, 0.8333, 0.0691], ["N", 0.5, 0.0, 0.0691], ["N", 0.6667, 0.3333, 0.0691], ["N", 0.8333, 0.6667, 0.0691], ["N", 0.8333, 0.1667, 0.0691], ["Ga", 0.0, 0.5, 0.1109], ["Ga", 0.1667, 0.8333, 0.1109], ["Ga", 0.0, 0.0, 0.1109], ["Ga", 0.1667, 0.3333, 0.1109], ["Ga", 0.3333, 0.6667, 0.1109], ["Ga", 0.3333, 0.1667, 0.1109], ["Ga", 0.5, 0.5, 0.1109], ["Ga", 0.6667, 0.8333, 0.1109], ["Ga", 0.5, 0.0, 0.1109], ["Ga", 0.6667, 0.3333, 0.1109], ["Ga", 0.8333, 0.6667, 0.1109], ["Ga", 0.8333, 0.1667, 0.1109], ["N", 0.1667, 0.6667, 0.1245], ["N", 0.3333, 1.0, 0.1245], ["N", 0.1667, 0.1667, 0.1245], ["N", 0.3333, 0.5, 0.1245], ["N", 0.5, 0.8333, 0.1245], ["N", 0.5, 0.3333, 0.1245], ["N", 0.6667, 0.6667, 0.1245], ["N", 0.8333, 1.0, 0.1245], ["N", 0.6667, 0.1667, 0.1245], ["N", 0.8333, 0.5, 0.1245], ["N", 0.0, 0.8333, 0.1245], ["N", 1.0, 0.3333, 0.1245], ["Ga", 0.1667, 0.6667, 0.1663], ["Ga", 0.3333, 1.0, 0.1663], ["Ga", 0.1667, 0.1667, 0.1663], ["Ga", 0.3333, 0.5, 0.1663], ["Ga", 0.5, 0.8333, 0.1663], ["Ga", 0.5, 0.3333, 0.1663], ["Ga", 0.6667, 0.6667, 0.1663], ["Ga", 0.8333, 1.0, 0.1663], ["Ga", 0.6667, 0.1667, 0.1663], ["Ga", 0.8333, 0.5, 0.1663], ["Ga", 0.0, 0.8333, 0.1663], ["Ga", 1.0, 0.3333, 0.1663], ["N", 0.0, 0.5, 0.18], ["N", 0.1667, 0.8333, 0.18], ["N", 0.0, 0.0, 0.18], ["N", 0.1667, 0.3333, 0.18], ["N", 0.3333, 0.6667, 0.18], ["N", 0.3333, 0.1667, 0.18], ["N", 0.5, 0.5, 0.18], ["N", 0.6667, 0.8333, 0.18], ["N", 0.5, 0.0, 0.18], ["N", 0.6667, 0.3333, 0.18], ["N", 0.8333, 0.6667, 0.18], ["N", 0.8333, 0.1667, 0.18], ["Ga", 0.0, 0.5, 0.2218], ["Ga", 0.1667, 0.8333, 0.2218], ["Ga", 0.0, 0.0, 0.2218], ["Ga", 0.1667, 0.3333, 0.2218], ["Ga", 0.3333, 0.6667, 0.2218], ["Ga", 0.3333, 0.1667, 0.2218], ["Ga", 0.5, 0.5, 0.2218], ["Ga", 0.6667, 0.8333, 0.2218], ["Ga", 0.5, 0.0, 0.2218], ["Ga", 0.6667, 0.3333, 0.2218], ["Ga", 0.8333, 0.6667, 0.2218], ["Ga", 0.8333, 0.1667, 0.2218], ["N", 0.1667, 0.6667, 0.2354], ["N", 0.3333, 1.0, 0.2354], ["N", 0.1667, 0.1667, 0.2354], ["N", 0.3333, 0.5, 0.2354], ["N", 0.5, 0.8333, 0.2354], ["N", 0.5, 0.3333, 0.2354], ["N", 0.6667, 0.6667, 0.2354], ["N", 0.8333, 1.0, 0.2354], ["N", 0.6667, 0.1667, 0.2354], ["N", 0.8333, 0.5, 0.2354], ["N", 0.0, 0.8333, 0.2354], ["N", 1.0, 0.3333, 0.2354], ["H", 0.3333, 1.0, 0.2572], ["H", 0.1667, 0.1667, 0.2572], ["H", 0.3333, 0.5, 0.2572], ["H", 0.5, 0.8333, 0.2572], ["H", 0.6667, 0.6667, 0.2572], ["H", 0.6667, 0.1667, 0.2572], ["H", 0.8333, 0.5, 0.2572], ["H", 0.0, 0.8333, 0.2572], ["H", 1.0, 0.3333, 0.2572], ["N", 0.9311, 0.5474, 0.7796], ["O", 0.1375, 0.8483, 0.9602], ["O", 0.5242, 0.507, 0.838], ["O", 0.9483, 0.5394, 0.8631], ["Si", 0.1731, 0.4947, 0.8053], ["Si", 0.8132, 0.4908, 0.9445], ["Si", 0.4955, 0.0073, 0.8991], ["N", 0.6091, 0.1398, 0.7993], ["O", 0.3911, 0.9024, 0.7446], ["B", 0.3913, 0.1912, 0.7206], ["O", 0.9485, 0.9311, 0.6362], ["N", 0.2195, 0.3295, 0.9569], ["N", 0.2186, 0.6202, 0.772], ["Si", 0.822, 0.6764, 0.9028], ["O", 0.6179, 0.3523, 0.6406], ["O", 0.6056, 0.1387, 0.6643], ["B", 0.1484, 0.0298, 0.7363], ["N", 0.168, 0.0665, 0.918], ["Si", 0.6127, 0.5726, 0.8085], ["N", 0.7265, 0.9945, 0.7883], ["Si", 0.9836, 0.8146, 0.6489], ["N", 0.4357, 0.8298, 0.9009], ["O", 0.2037, 0.6205, 0.8773], ["Si", 0.8521, 0.4242, 0.8851], ["N", 0.061, 0.0328, 0.8611], ["Si", 0.0586, 0.8964, 0.7849], ["O", 0.4103, 0.4459, 0.9112], ["Si", 0.0021, 0.8541, 0.8514], ["Si", 0.2781, 0.2263, 0.6804], ["B", 0.6474, 0.1443, 0.8546], ["Si", 0.7635, 0.1869, 0.6704], ["O", 0.1224, 0.0959, 0.6731], ["B", 0.1279, 0.3171, 0.7173], ["N", 0.7038, 0.071, 0.8374], ["O", 0.0241, 0.9909, 0.7232], ["B", 0.7898, 0.0565, 0.7618], ["B", 0.6256, 0.5907, 0.9456], ["O", 0.3069, 0.126, 0.8745], ["N", 0.3591, 0.3559, 0.6538], ["O", 0.1237, 0.8339, 0.6355], ["N", 0.9974, 0.2053, 0.7071], ["O", 0.7608, 0.9633, 0.7392], ["N", 0.7979, 0.5062, 0.9089], ["O", 0.1518, 0.8199, 0.7857], ["O", 0.5094, 0.4739, 0.7829], ["B", 0.8443, 0.731, 0.7404], ["N", 0.4495, 0.9097, 0.6348], ["N", 0.1327, 0.6081, 0.8219], ["N", 0.6561, 0.5432, 0.6788], ["Si", 0.5275, 0.3765, 0.6652], ["N", 0.9564, 0.8639, 0.8154], ["Si", 0.715, 0.8591, 0.7128], ["O", 0.7276, 0.5689, 0.9614], ["Si", 0.3459, 0.4768, 0.9399], ["N", 0.1221, 0.3985, 0.7411], ["O", 0.9815, 0.7794, 0.6824], ["O", 0.8573, 0.7522, 0.8718], ["Si", 0.6719, 0.1497, 0.9488], ["O", 0.5626, 0.4852, 0.7256], ["B", 0.4328, 0.6789, 0.7067], ["Si", 0.3049, 0.9193, 0.7172], ["O", 0.5856, 0.5661, 0.6335], ["Si", 0.1976, 0.1671, 0.9484], ["B", 0.8538, 0.5312, 0.7535], ["B", 0.4061, 0.09, 0.9472], ["N", 0.6876, 0.7487, 0.8004], ["N", 0.4998, 0.5571, 0.9609], ["B", 0.66, 0.5851, 0.7078], ["N", 0.1251, 0.8147, 0.8556], ["B", 0.6851, 0.0718, 0.8081], ["Si", 0.0976, 0.6562, 0.7902], ["N", 0.3511, 0.6416, 0.732], ["N", 0.6492, 0.8789, 0.8724], ["Si", 0.3816, 0.7613, 0.7586], ["B", 0.5256, 0.7887, 0.8844], ["B", 0.0595, 0.7125, 0.9419], ["N", 0.0563, 0.343, 0.7932], ["Si", 0.9899, 0.0572, 0.6947], ["O", 0.7203, 0.3279, 0.9586], ["O", 0.151, 0.4366, 0.6593], ["O", 0.036, 0.5627, 0.6337], ["B", 0.9747, 0.0778, 0.8696], ["B", 0.5182, 0.5767, 0.9016], ["Si", 0.2938, 0.4484, 0.673], ["B", 0.8771, 0.1922, 0.722], ["N", 0.9723, 0.5798, 0.9604], ["O", 0.4749, 0.6414, 0.8835], ["B", 0.0147, 0.3122, 0.765], ["Si", 0.3564, 0.4296, 0.8402], ["N", 0.1738, 0.0518, 0.7669], ["Si", 0.0104, 0.6812, 0.7043], ["B", 0.4962, 0.1429, 0.7998], ["Si", 0.552, 0.4107, 0.7555], ["B", 0.6951, 0.6034, 0.6504], ["N", 0.6542, 0.6358, 0.9165], ["O", 0.5163, 0.0648, 0.8663], ["O", 0.7427, 0.541, 0.8124], ["N", 0.8892, 0.6282, 0.7303], ["N", 0.875, 0.1027, 0.8777], ["B", 0.3222, 0.1465, 0.7716], ["Si", 0.1096, 0.6585, 0.8551], ["B", 0.7619, 0.9549, 0.6556], ["N", 0.713, 0.4362, 0.7637], ["Si", 0.4422, 0.0253, 0.6569], ["O", 0.1598, 0.7169, 0.9235], ["Si", 0.0267, 0.4764, 0.6612], ["O", 0.814, 0.1012, 0.6465], ["Si", 0.2719, 0.6876, 0.908], ["N", 0.898, 0.8065, 0.7672], ["N", 0.6471, 0.8488, 0.6402], ["B", 0.7342, 0.9964, 0.8589], ["N", 0.8191, 0.947, 0.6835], ["N", 0.5087, 0.0657, 0.9627], ["N", 0.2664, 0.0507, 0.7189], ["N", 0.9549, 0.7633, 0.9272], ["O", 0.379, 0.1476, 0.7984], ["N", 0.7398, 0.7245, 0.7215], ["O", 0.3801, 0.9422, 0.6869], ["O", 0.3172, 0.5211, 0.8202], ["N", 0.6646, 0.1045, 0.9147], ["Si", 0.8118, 0.1967, 0.8939], ["B", 0.2878, 0.0802, 0.9017], ["Si", 0.0601, 0.925, 0.9392], ["N", 0.2399, 0.2833, 0.8518], ["O", 0.4996, 0.7844, 0.7813], ["O", 0.8721, 0.3401, 0.6594], ["O", 0.5539, 0.8072, 0.7058], ["O", 0.2913, 0.5848, 0.9319], ["N", 0.2502, 0.34, 0.7021], ["B", 0.2219, 0.5396, 0.7458], ["N", 0.4192, 0.2417, 0.7497], ["O", 0.0267, 0.5571, 0.6899], ["B", 0.21, 0.1528, 0.8617], ["O", 0.4038, 0.6736, 0.6319], ["N", 0.3889, 0.0568, 0.917], ["B", 0.4986, 0.8097, 0.6389], ["N", 0.3405, 0.1591, 0.9614], ["O", 0.1599, 0.7752, 0.7194], ["B", 0.7901, 0.4967, 0.7902], ["O", 0.767, 0.1719, 0.7049], ["N", 0.75, 0.2698, 0.8686], ["O", 0.7901, 0.1304, 0.9644], ["O", 0.3685, 0.1028, 0.6401], ["B", 0.839, 0.8065, 0.7956], ["O", 0.8321, 0.6695, 0.6377], ["N", 0.4388, 0.2477, 0.692], ["O", 0.4019, 0.6051, 0.6824], ["N", 0.881, 0.2007, 0.753], ["N", 0.0366, 0.0323, 0.9619], ["B", 0.6371, 0.8405, 0.79], ["O", 0.9186, 0.3504, 0.9077]]}, "definitions": "The barrier for holes is the channel's valence edge less the insulator's, and that for electrons is the insulator's conduction edge less the channel's. By our own rule, the glass's valence edge passes over one filled level for every 20 anions, which in oxides usually puts it 0.2 to 0.7 eV under the highest, and with nitrogen can put it further. Its conduction edge passes over up to as many empty levels that are spread over fewer than ten atoms.", "notes_on_the_results": {"why_null": "Most of this design's stacks have no gap, so charge can cross their interfaces and pin the line-up. The mean barriers are left null, as are those of each stack with no gap."}, "run_times": ["r²SCAN and HSE06 on the channel's crystal (4 atoms): 11 s on 16 vCPUs (Intel Xeon).", "melt, quench and vibrations of the glass with PET-MAD, 6 runs (134 atoms): 2,692 to 3,942 s each on 4 vCPUs (AMD EPYC).", "r²SCAN relaxation of the glass in the DFT code, 6 runs (134 atoms): 124 to 502 s each on 16 vCPUs (AMD EPYC, Intel Xeon).", "levels of the glass in the DFT code, once with HSE06 and twice with dielectric-dependent PBE0, 6 runs (134 atoms): 276 to 557 s each on 16 vCPUs (AMD EPYC, Intel Xeon).", "melt and quench of the insulator on the channel with PET-MAD, 10 runs (319 atoms): 770 to 2,719 s each on 16 vCPUs (AMD EPYC, Intel Xeon).", "r²SCAN relaxation of the stack in the DFT code, 10 runs (409 atoms): 427 to 879 s each on 16 vCPUs (Intel Xeon)."]}